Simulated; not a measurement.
{"formula": "C14H10N8S2", "space_group": "P-1", "property": "spin–orbit splittings at the band edges", "method": {"name": "r²SCAN with spin–orbit coupling", "program": "dft", "known_error": "In our tests on 11 semiconductors with no atom heavier than tellurium, r²SCAN's split-off energies were typically 5% under the measured ones (in Carrier and Wei, arXiv:cond-mat/0403409), while its gaps are usually too narrow, and its spin splittings have had only one test against measurement (Sakano et al., arXiv:1205.3005)."}, "notes": ["The bands, and so the gap, were made self-consistent with spin–orbit coupling, with no atom moved.", "The crystal has an inversion, which with time reversal keeps every level twofold, so no band's spins are split.", "Coordinates of k are in the reciprocal axes of the conventional cell.", "The remaining notes are on the crystal's structure and ground state.", "In a crystal of molecules, the gap in r²SCAN+rVV10 was typically 35 to 45% narrower than by G₀W₀ in our tests."], "structure": {"cell": {"a": 7.149, "b": 9.24, "c": 11.613, "alpha": 81.54, "beta": 89.99, "gamma": 73.3}, "sites": [["C", "2i", 0.0009, 0.4025, 0.3761], ["C", "2i", 0.0317, 0.4443, 0.6689], ["C", "2i", 0.119, 0.6231, 0.3323], ["C", "2i", 0.1701, 0.6306, 0.0234], ["C", "2i", 0.1864, 0.319, 0.4219], ["C", "2i", 0.1909, 0.0459, 0.4169], ["C", "2i", 0.2137, 0.7685, 0.9983], ["C", "2i", 0.2403, 0.5159, 0.9556], ["C", "2i", 0.3029, 0.5381, 0.3801], ["C", "2i", 0.3263, 0.7898, 0.9033], ["C", "2i", 0.3383, 0.3844, 0.4257], ["C", "2i", 0.353, 0.5394, 0.861], ["C", "2i", 0.3945, 0.6778, 0.8331], ["C", "2i", 0.464, 0.0357, 0.1577], ["H", "2i", 0.115, 0.6517, 0.623], ["H", "2i", 0.0826, 0.6125, 0.0973], ["H", "2i", 0.0927, 0.7425, 0.2958], ["H", "2i", 0.1747, 0.3762, 0.7051], ["H", "2i", 0.162, 0.8577, 0.0513], ["H", "2i", 0.2086, 0.4075, 0.9756], ["H", "2i", 0.4094, 0.4489, 0.8094], ["H", "2i", 0.4192, 0.5917, 0.381], ["H", "2i", 0.476, 0.6994, 0.7573], ["H", "2i", 0.4808, 0.3147, 0.462], ["N", "2i", 0.2217, 0.1612, 0.4668], ["N", "2i", 0.236, 0.0654, 0.8889], ["N", "2i", 0.2464, 0.9186, 0.4932], ["N", "2i", 0.3012, 0.102, 0.5748], ["N", "2i", 0.3126, 0.9582, 0.5895], ["N", "2i", 0.3199, 0.1711, 0.8617], ["N", "2i", 0.37, 0.9317, 0.8771], ["N", "2i", 0.4935, 0.8865, 0.1675], ["S", "2i", 0.092, 0.0561, 0.2773], ["S", "2i", 0.2474, 0.1765, 0.1765]], "relaxed_in": "r²SCAN+rVV10", "starting_structure": "a measured one from the Crystallography Open Database"}, "values": {"r²SCAN_gap_without_the_coupling_eV": 3.04, "r²SCAN_gap_with_the_coupling_eV": 3.04, "valence_top_at": "near k = (0.5, 0.5, 0.29)", "conduction_bottom_at": "zone-boundary point k = (0, 0.5, 0.5)", "valence_spin_splitting_meV": 0, "valence_spin_splitting_coefficient_α_eV_Å": 0, "conduction_spin_splitting_meV": 0, "conduction_spin_splitting_coefficient_α_eV_Å": 0}, "ground_state": {"method": "r²SCAN+rVV10", "program": "dft", "energy_above_hull_meV_per_atom": 326, "magnetic_order": "none"}, "notes_on_the_results": {"notes": ["Without the coupling, neither edge is a threefold level that lies clear of the other bands, so no split-off energy is given."]}, "run_times": {"this_property": ["r²SCAN single point, 2 runs (68 atoms): 34 s (18 k-points) and 44 s (64 k-points) on 16 vCPUs (Intel Xeon).", "r²SCAN single point with band energies, 3 runs (68 atoms, 18 k-points): from 16 s (bands at 15 k-points) to 28 s (bands at 52 k-points) on 16 vCPUs (Intel Xeon), summing to 69 s.", "r²SCAN+SOC single point with band energies (68 atoms, 18 k-points, with a search for the band edges over many further k-points): 62 s on 16 vCPUs (Intel Xeon).", "Together these used 56 vCPU-minutes."]}}